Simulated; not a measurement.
{"formula": "Zr4TiNi", "space_group": "P4/mcc", "property": "a calculation that gave no result", "of": {"calculation": "the spins' linear response", "settings": {"transition": "Curie", "functional": "r2SCAN"}}, "method": {"name": "the spins' linear response, for the crystal as relaxed in r²SCAN", "program": "dft"}, "caution": "The crystal's structure or ground state is in some doubt; see the notes after the results.", "structure": {"cell": {"a": 6.573, "c": 5.608}, "sites": [["Zr", "8m", 0.1795, 0.3532, 0], ["Ti", "2a", 0, 0, 0.25], ["Ni", "2c", 0.5, 0.5, 0.25]], "relaxed_in": "r²SCAN", "starting_structure": "a calculated one from the Alexandria database"}, "ground_state": {"method": "r²SCAN", "program": "dft", "energy_above_hull_meV_per_atom": 121, "magnetic_order": "ferromagnetic", "kind_of_order_is_decided_in_this_method": false}, "notes_on_the_results": {"notes": ["The calculation in r²SCAN gave no ordering temperature. The response couldn't be completed, as happens where a moment dies on the finer mesh or the state is unstable, so there are no values.", "The remaining notes are on the crystal's structure and ground state.", "The magnetic order is undecided, since a rougher run with opposed spins, which are slight within the atomic spheres, ended near or below parallel spins and wasn't followed up. DFT often gives a metal weak moments that the real one lacks, so this one's may not be real."]}, "run_times": {"this_calculation": ["r²SCAN single point (12 atoms, 72 k-points, spin-polarised, light settings): 31 s on 4 vCPUs (Intel Xeon).", "r²SCAN single point with exchange couplings, stopped by an error (12 atoms, 432 k-points, spin-polarised): 13 min on 16 vCPUs (Intel Xeon).", "Together these used 3.5 vCPU-hours."]}}